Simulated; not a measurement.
{"material": "NiZn with Ga on 3 of 10 Zn sites", "family": "alloyed compounds of solder joints and wire bonds", "design": {"compound": "NiZn", "pad_additive": "none", "pad_percent": 10, "solder_additive": "Ga", "solder_percent": 30}, "formula": "Ni10Zn7Ga3", "started_from": "a measured structure of the plain compound (Metallwirtschaft, Metallwissenschaft, Metalltechnik 15, 655, 1936; Crystallography Open Database 1538139)", "space_group_of_that_start": "P4/mmm", "method": "r²SCAN, at 0 K, with the cell and atoms relaxed and without spin–orbit coupling", "check_against_measurements": {"summary": "For plain compounds the change of volume passed its check against diffraction, where differences between two missed by 1.6 percentage points (root mean square, 106 crystals), or 2.1 for those of Fe and Co (19). So did an additive's effect on it in alloys without Fe or Co, missing by 0.8 in 10 series. The heat was compared with calorimetry on 52 crystals, and on 11 additions, whose effects it missed by 3.7 kJ for each mole of atoms, against a bar of 2.5, and the energy above rivals is unchecked.", "properties": {"change of volume": {"bar": "missed, with an error in an additive's effect of 1.01 percentage points in alloys with Fe or Co, the only ones that missed, against a bar of 1 and 1.7 for predicting no change", "least_change_taken_as_resolved": "2.2 percentage points"}, "heat of reaction": {"bar": "missed, with an error in a change of 11 kJ for each mole of atoms, against a bar of 8 and 27 for predicting no change", "least_change_taken_as_resolved": "11.1 kJ/mol of atoms"}}}, "warnings": "The compound is in the lowest of the ordered structures that were tried, which isn't always the one that is known, and it may form only when hot or under pressure. Most measured compounds of Cu, Ni, Fe and Co give out more heat than is calculated, so a positive heat needn't mean that one doesn't form. The rivals are the elements and a list of binary compounds, calculated in the same way, with no solid solutions or ternary compounds. Phonons aren't tested.", "volume_change_on_forming_from_the_solid_elements_percent": -11.51, "heat_of_formation_kJ_per_mole_of_atoms": -29.58, "energy_above_its_rivals_kJ_per_mole_of_atoms": -0.86, "rivals_lowest_mixture_by_shares_of_the_atoms": {"Ni13Ga9": 0.157, "Ni2Ga3": 0.143, "NiZn": 0.7}, "largest_move_of_an_atom_on_relaxing_angstrom": 0.06, "largest_strain_of_the_cells_shape_percent": 2.7, "passes_the_test_of_stability": true, "test_of_stability": "On relaxing, no atom moves by over 0.6 Å and the cell's shape strains by at most 12%. The crystal also lies at most 5 kJ for each mole of atoms above its rivals, or, if the compound without additives already lies above its own rivals, at most 5 kJ more than that.", "volume_cubic_angstrom_per_atom": 11.669, "density_g_per_cm3": 8.92, "structure_before_relaxing": {"cell_angstrom": [[6.06, -3.1628, 0.0], [6.06, 3.1628, 0.0], [-6.06, 0.0, 6.06]], "symbols": ["Ni", "Ga", "Ni", "Zn", "Ni", "Ga", "Ni", "Zn", "Ni", "Ga", "Ni", "Zn", "Ni", "Zn", "Ni", "Zn", "Ni", "Zn", "Ni", "Zn"], "fractional_positions": [[0.25, 0.75, 0.0], [0.2, 0.2, 0.3], [0.75, 0.25, 0.0], [0.7, 0.7, 0.3], [0.05, 0.55, 0.2], [0.0, 0.0, 0.5], [0.55, 0.05, 0.2], [0.5, 0.5, 0.5], [0.85, 0.35, 0.4], [0.8, 0.8, 0.7], [0.35, 0.85, 0.4], [0.3, 0.3, 0.7], [0.15, 0.65, 0.6], [0.1, 0.1, 0.9], [0.65, 0.15, 0.6], [0.6, 0.6, 0.9], [0.95, 0.45, 0.8], [0.9, 0.9, 0.1], [0.45, 0.95, 0.8], [0.4, 0.4, 0.1]]}, "structure_after_relaxing": {"cell_angstrom": [[5.9872, -3.2545, 0.0012], [5.9872, 3.2545, 0.0012], [-5.9861, 0.0, 5.9876]], "symbols": ["Ni", "Ga", "Ni", "Zn", "Ni", "Ga", "Ni", "Zn", "Ni", "Ga", "Ni", "Zn", "Ni", "Zn", "Ni", "Zn", "Ni", "Zn", "Ni", "Zn"], "fractional_positions": [[0.24096, 0.75904, -0.0], [0.20222, 0.20222, 0.30318], [0.75904, 0.24096, -0.0], [0.69341, 0.69341, 0.29093], [0.05063, 0.55099, 0.20256], [-0.0, -0.0, 0.5], [0.55099, 0.05063, 0.20256], [0.5, 0.5, 0.5], [0.85602, 0.34658, 0.40167], [0.79778, 0.79778, 0.69682], [0.34658, 0.85602, 0.40167], [0.30659, 0.30659, 0.70907], [0.14398, 0.65342, 0.59833], [0.10451, 0.10451, 0.90258], [0.65342, 0.14398, 0.59833], [0.59848, 0.59848, 0.89881], [0.94937, 0.44901, 0.79744], [0.89549, 0.89549, 0.09742], [0.44901, 0.94937, 0.79744], [0.40152, 0.40152, 0.10119]]}, "additives_sites": "One ordered arrangement, the lowest that the learned potential PET-MAD found on relaxing candidates. It also gave the starting volume.", "unused_percentage": "Where the design's additive is \"none\", nothing is added, and the percentage beside it has no effect.", "run_times": ["search of arrangements with the learned potential PET-MAD (20 atoms): 47 s on 16 vCPUs (AMD EPYC).", "r²SCAN relaxation of the cell, 2 runs (20 atoms): 302 to 327 s each on 16 vCPUs (Intel Xeon).", "r²SCAN bands in the DFT code (20 atoms): 70 s on 16 vCPUs (Intel Xeon)."]}